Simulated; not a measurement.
{"formula": "Fe2O3", "space_group": "R-3c", "property": "magnetic ground state among collinear orders", "method": {"name": "r²SCAN+U (U = 2.5 eV on Fe)", "program": "dft", "known_error": "On oxides and halides with a U in our tests, it told rightly whether a magnet has a net moment or is an antiferromagnet in 158 of 184, missed measured ordered moments by 0.3 μB on average, and gave an order to 10 of 11 that really have none."}, "notes": ["The moments are spins alone, and a site's is that within a sphere whose radius is about 0.4 of its atom's shortest bond.", "In our tests on oxides, the gap in r²SCAN with a U missed measured ones by 0.5 eV on average, and was about as often too wide as too narrow."], "caution": "Some of these results are doubtful; see the notes after them.", "values": {"magnetic_order": "antiferromagnetic", "kind_of_order_is_decided_in_this_method": true, "net_moment_μB_per_formula_unit": 0.0, "site_moments_μB": {"Fe": [3.89, -3.89]}, "list_of_orders": [{"order": "the ground state's order (spins opposed in all of the Fe–Fe pairs at 2.88 Å, none at 3.01 Å and all at 3.74 Å)", "energy_meV_per_magnetic_atom": -242}, {"order": "spins opposed in none of the Fe–Fe pairs at 2.88 Å, half at 3.01 Å and half at 3.74 Å", "energy_meV_per_magnetic_atom": -172}, {"order": "spins opposed in none of the Fe–Fe pairs at 2.88 Å, 2/3 at 3.01 Å and 2/3 at 3.74 Å", "energy_meV_per_magnetic_atom": -159}, {"order": "spins opposed in none of the Fe–Fe pairs at 2.88 Å, all at 3.01 Å and all at 3.74 Å", "energy_meV_per_magnetic_atom": -145}, {"order": "parallel spins", "energy_meV_per_magnetic_atom": 0}]}, "measured": ["The measured magnetic order is antiferromagnetic (quoted by Parkinson, arXiv:1602.06774, 2016).", "The measured ordered moment of its Fe atoms is 4.22 μB (quoted by Dannegger et al., Physical Review B, 2023).", "Another published value of the ordered moment of its Fe atoms is 4.6 μB (quoted by Parkinson, arXiv:1602.06774, 2016).", "A real order can be non-collinear, or repeat over a longer distance than any of the few arrangements that are calculated.", "An ordered moment that is measured by neutrons includes the orbital part, and in an antiferromagnet is lowered by zero-point fluctuations of the spins, while a calculated one is the spin within a sphere.", "Measured: saturation moment per atom 0.002 μB (α (hematite), in a saturating field, along perpendicular to [111], weak ferromagnetic moment of canted antiferromagnet)."], "structure": {"cell": {"a": 5.048, "c": 13.784}, "sites": [["Fe", "12c", 0, 0, 0.145], ["O", "18e", 0.3055, 0, 0.25]], "relaxed_in": "r²SCAN+U (U = 2.5 eV on Fe)", "starting_structure": "a measured one from the Crystallography Open Database"}, "ground_state": {"method": "r²SCAN+U", "program": "dft", "energy_above_hull_meV_per_atom": 0}, "notes_on_the_results": {"notes": ["By their coarse meshes of k-points, the list's energies can be several meV off.", "Spins are opposed in all of the Fe–Fe pairs at 2.90 Å and in none at 2.98 Å.", "This is the lowest state found from 13 collinear starts. The list's distances and energies, per Fe, are from rougher runs with fewer k-points, on the structure relaxed from parallel spins. With the two compared states relaxed and with the full k-points, this state lies 254 meV per Fe below parallel spins. The list leaves out further states, from −131 up."]}}